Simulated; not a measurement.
{"formula": "Bi7O5F11", "space_group": "C2", "property": "Seebeck coefficient against doping and temperature", "of": {"carriers": "electrons"}, "method": {"name": "Boltzmann equation at a constant relaxation time, on r²SCAN's bands with spin–orbit coupling", "program": "The DFT code and BoltzTraP2 26.3.1", "known_error": "In our only tests with gaps over 1 eV in r²SCAN, on three oxides and TiCoSb, whose gaps reach 2.2 eV, it fell short of all 14 measured coefficients, typically by a third. Our checks add no k-points between the lines that a note describes, so a value can occasionally be off by several times what they show, above all where many bands cross near an edge, as in a supercell."}, "notes": ["Each mass is that of one parabolic band with as many electrons and the same conductivity or Seebeck coefficient.", "The values without an axis are for grains of all orientations side by side. In so low a symmetry the axes are the conductivity's principal ones, which are found anew at each doping and temperature.", "While one sign of carrier conducts, the coefficient depends on how the relaxation time changes with energy, and not on its length. The second set of values has scattering in proportion to the density of states, which in doped crystals missed measurements by more, nearly always falling short, and sometimes had the wrong sign.", "The highest power factor is sought among the dopings of 10¹⁷ to 10²¹ per cm³ that give the coefficient the carriers' own sign, and leave the Fermi level within 0.5 eV of the gap.", "Doping only moves the Fermi level in the static crystal's bands, which is crude at 10²¹ per cm³. Phonon drag and polarons are left out, and whether the crystal can be so doped or so heated isn't calculated.", "The remaining notes are on the crystal's structure and ground state.", "With spin–orbit coupling a gap in r²SCAN is usually too narrow, so it needn't be nearer the real one than the gap without."], "values": {"net_doping_per_cm3": [1e+18, 1e+19, 1e+20, 1e+21], "seebeck_coefficient_microvolt_per_K": {"300 K": [-612, -414, -222, -70], "600 K": [-698, -500, -304, -122], "900 K": [-744, -546, -348, -158]}, "seebeck_coefficient_with_scattering_by_density_of_states_microvolt_per_K": {"300 K": [-558, -360, -169, -12], "600 K": [-644, -445, -250, -78], "900 K": [-698, -500, -303, -120]}, "seebeck_coefficient_by_axis_microvolt_per_K": {"best conducting": {"300 K": [-602, -404, -210, -47], "600 K": [-676, -478, -281, -123], "900 K": [-719, -521, -323, -159]}, "second": {"300 K": [-622, -424, -231, -68], "600 K": [-702, -504, -307, -96], "900 K": [-746, -548, -350, -131]}, "third": {"300 K": [-626, -429, -245, -123], "600 K": [-746, -548, -352, -166], "900 K": [-786, -588, -390, -193]}}, "conductivity_over_relaxation_time_1e18_per_ohm_m_s": {"300 K": [0.01, 0.1, 0.99, 7.0], "600 K": [0.0074, 0.073, 0.71, 5.6], "900 K": [0.0056, 0.056, 0.55, 4.7]}, "conductivity_over_relaxation_time_by_axis_1e18_per_ohm_m_s": {"best conducting": {"300 K": [0.016, 0.16, 1.5, 8.7], "600 K": [0.0098, 0.098, 0.94, 6.6], "900 K": [0.0067, 0.067, 0.65, 5.5]}, "second": {"300 K": [0.011, 0.11, 1.1, 8.4], "600 K": [0.0085, 0.085, 0.83, 6.4], "900 K": [0.0066, 0.066, 0.64, 5.0]}, "third": {"300 K": [0.004, 0.039, 0.38, 3.9], "600 K": [0.0038, 0.038, 0.38, 3.7], "900 K": [0.0036, 0.036, 0.36, 3.5]}}, "fermi_level_above_the_conduction_band_bottom_eV": {"300 K": [-0.12, -0.06, 0.01, 0.11], "600 K": [-0.31, -0.19, -0.06, 0.08], "900 K": [-0.51, -0.33, -0.15, 0.05]}, "conductivity_mass_in_electron_masses": {"300 K": [2.7, 2.8, 2.8, 4.0], "600 K": [3.8, 3.8, 3.9, 5.0], "900 K": [5.0, 5.0, 5.1, 6.1]}, "seebeck_mass_in_electron_masses": {"300 K": [2.5, 2.5, 2.5, 2.4], "600 K": [2.4, 2.4, 2.4, 2.3], "900 K": [2.3, 2.3, 2.3, 2.2]}, "highest_power_factor_over_relaxation_time_1e10_W_per_m_K2_s": {"300 K": 5.5, "600 K": 9.6, "900 K": 12}, "doping_at_that_power_factor_per_cm3": {"300 K": 2e+20, "600 K": 5e+20, "900 K": 7e+20}, "seebeck_coefficient_at_that_power_factor_microvolt_per_K": {"300 K": -158, "600 K": -176, "900 K": -185}, "gap_of_these_bands_eV": 3.95}, "structure": {"cell": {"a": 13.547, "b": 5.536, "c": 9.178, "beta": 95.73}, "sites": [["Bi", "2a", 0, 0, 0], ["Bi", "4c", 0.0693, 0.6078, 0.7119], ["Bi", "4c", 0.1251, 0.0232, 0.4206], ["Bi", "4c", 0.193, 0.5953, 0.1392], ["O", "2b", 0, 0.8096, 0.5], ["O", "4c", 0.0573, 0.8233, 0.2257], ["O", "4c", 0.107, 0.7295, 0.9499], ["F", "2b", 0, 0.3037, 0.5], ["F", "4c", 0.0578, 0.3321, 0.2169], ["F", "4c", 0.1418, 0.972, 0.6918], ["F", "4c", 0.179, 0.2434, 0.981], ["F", "4c", 0.1894, 0.6587, 0.4643], ["F", "4c", 0.2439, 0.9671, 0.2419]], "relaxed_in": "r²SCAN", "starting_structure": "a measured one from the Crystallography Open Database"}, "ground_state": {"method": "r²SCAN", "program": "dft", "energy_above_hull_meV_per_atom": 0, "magnetic_order": "none"}, "notes_on_the_results": {"notes": ["The bands have a gap of 3.95 eV, against a gap of 4.53 eV without spin–orbit coupling.", "Within 0.3 eV of their bottom, the conduction bands have minima at a point near k = (0.86, 0, −0.31) (2 valleys, in one spin–orbit branch), at the zone-boundary point k = (1, 0, −0.5) (one valley, in one spin–orbit branch, 0.02 eV higher), at the zone-boundary point k = (1, 0, 0) (one valley, in one spin–orbit branch, 0.04 eV higher) and at a point near k = (0.83, 0, −0.31) (2 valleys, in one spin–orbit branch, 0.22 eV higher). Here k is in the reciprocal axes of the conventional cell. Valleys with a barrier of under 15 meV between them count as one. Where the coupling parts the spins, a valley that is named for a point may lie beside it. Where two bands cross, the interpolation can make the crossing look like a valley.", "The sums count the calculated bands' states within 1.2 eV of the band edges, with BoltzTraP2's limit on the Fermi function's argument (fd._FD_XMAX) set to 60. For the second set, our script finds the mean squared velocity at each energy in bins of 0.005 meV, on up to eight randomly shifted k-meshes.", "BoltzTraP2 interpolated the bands from 784 k-points that symmetry leaves distinct, and misses further points near the edges by about 1 meV. The crystal's lattice planes lie up to 9.1 Å apart, so each k-point near a band edge was put on a line of 16 across the zone, at right angles to those planes. As a check, the sums were repeated with lines of half as many, and with a Fourier series that is smoother from one line to the next, each time with other random shifts. That changes the given tables of Seebeck coefficients and conductivities by 1% or less, with a coefficient's size taken as at least 86 μV/K and at most 500.", "The remaining notes are on the crystal's structure and ground state.", "Without spin–orbit coupling, a wide gap in r²SCAN of an oxide of Bi is typically within about 10% of the measured edge of absorption."]}, "run_times": {"this_property": ["r²SCAN+SOC single point with band energies, 2 runs (23 atoms, 30 k-points): 58 s (bands at 35 k-points) and 2.6 min (bands at 140 k-points) on 16 vCPUs (AMD EPYC).", "r²SCAN+SOC single point with band energies, 4 runs (23 atoms, 30 k-points): from 4.8 min to 8.1 min (both of those: bands at 163 k-points) on 16 vCPUs (Intel Xeon), summing to 25 min.", "BoltzTraP2, band interpolation and Boltzmann transport, 3 runs (23 atoms, 34 bands): from 37 s (400 irreducible k-points) to 50 s (784 irreducible k-points) on 4 vCPUs (AMD EPYC), summing to 2.2 min.", "BoltzTraP2, band interpolation and search for valleys (23 atoms, 34 bands, 139 irreducible k-points): 3 s on 4 vCPUs (Intel Xeon).", "Together these used 7.7 vCPU-hours."]}}